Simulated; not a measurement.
{"material": "ZrO2 with Gd on 12.5% of the cation sites and compensating vacancies on 3.12% of the O sites, as a (001) film at +2% biaxial strain", "wanted": "its permittivity, stiffness and piezoelectric constants", "series": ["ZrO2 with 2n Gd on cation sites and n anion vacancies, in a cell of 32 formula units, as a (001) film at +2% strain: the number n changes", "Fluorite oxides with 4 Gd on cation sites and 2 anion vacancies, in a cell of 32 formula units, as a (001) film at +2% strain: the host changes", "ZrO2 with 4 X on cation sites and 2 anion vacancies, in a cell of 32 formula units, as a (001) film at +2% strain: the element X changes", "ZrO2 with 4 Gd on cation sites and 2 anion vacancies, in a cell of 32 formula units, as a (001) film: the strain changes"], "method": "Plane-wave PAW DFT in our DFT code, at 0 K, in a neutral periodic cell of 32 formula units, Zr28Gd4O62, with a smooth cutoff centred at 570 eV (510 in HSE06). Structures were searched with the learned potential PET-MAD, and relaxed on the forces of r²SCAN+rVV10. The cations are in one fixed quasi-random arrangement. Vacancies and guest anions are on the lowest sites that a search of each stress-free phase found. The search for the tetragonal phase leans against forms in which Hf and Zr lose their eighth bond, so such a form can lie lower. The film is a bulk cell with no surfaces, whose plane is held at this strain from the same composition's stress-free polar phase (positive is tensile). It can stretch and shear out of that plane. The other phases are clamped to that plane, each in the lowest of the orientations that fit it best. One that wasn't found may last in an orientation that fits less well. The 4f shell of Gd is held in the core. Values in r²SCAN, PBEsol and LDA are each relaxed again in that functional, on its own lattice. Gaps are between the last filled and the first empty level on four k-points that include Γ, after a search for lower electronic states, and HSE06's are on the r²SCAN+rVV10 structures. Optical permittivities and Born charges are by perturbation theory, on k-points that our DFT code refines. The ions' harmonic response, the stiffness and the Berry phases are by finite differences on the k-point (¼, ¼, ¼).", "definitions": "Permittivities are relative and at fixed strain, stiffnesses are at fixed field, and piezoelectric constants are the proper ones. All are those of one domain, with no part from moving walls, hopping defects or a change of phase. Axes 1, 2 and 3 are x, y and z, which lie along or near each cell's a, b and c. In the polar phase a is the long axis, and c points along the polarisation as counted from the fluorite structure. The tetragonal phase has a cell like the fluorite's, and its fourfold axis is that of its largest shift, which is usually a. d33f is along the normal of the film, with the plane across it clamped. A mean is a third of the trace. Stiffnesses are the slopes of the stress in the strained state, and C13 is that of σ3. The effective polar frequency is that at which one vibration with all the Born charges' strength would give the ions' part of the permittivity. The shifts are means along axis 3, for a field or a strain along it, and linearity is tested only there. Coordinations are Hoppe's effective ones.", "known_errors": ["Mean errors of r²SCAN+rVV10 against measurements at room temperature, with marks that were set beforehand: monoclinic and polar fluorites' static permittivity, 17% on 4 values (mark 25%); bulk yttria-stabilised zirconia's static permittivity, 21% on 4 values (mark 20%) and 44% on 1 change with doping, which misses; doped tetragonal and cubic films' static permittivity, 41% on 6 values (mark 25%), which misses; yttria-stabilised zirconia's optical permittivity, 9% on 1 value (mark 10%).", "For HfO2 and its alloys alone, the sizes were off by these amounts: static permittivity −31 to +145% (8 values).", "For ZrO2 and its alloys alone, the sizes were off by these amounts: static permittivity −11 to +27% (6 values); optical permittivity +9% (1 value).", "Laboratories differ by up to about half on these permittivities. Stiffnesses, piezoelectric constants, strained films and uncompensated vacancies weren't checked against measurements.", "Against denser k-meshes, in one or two doped cells, the semilocal permittivities, stiffnesses and e33 moved by 0.2% at most, and the shears' e by under 2%, but the one k-point splits tetragonal HfO2's two equal principal values by up to 6%.", "In 16 polar cells VASP, along our DFT code's patterns of shifts, differed on average by 2.9% in the ions' part of ε33, 3.7% in e33 and 0.6% in C33.", "In 3 doped hafnias, the standard deviation between two or three quasi-random arrangements was 0 to 2% in the monoclinic phase's mean static permittivity, 1 to 5% in the polar one's, 18 to 39% in the tetragonal one's and 7 to 43% in e33.", "In 5 doped zirconias, the standard deviation between two or three quasi-random arrangements was 0 to 1% in the monoclinic phase's mean static permittivity, 1 to 10% in the polar one's, 2 to 7% in the tetragonal one's and 3 to 32% in e33."], "doubts": ["Some of these results are doubtful; see the notes after them."], "phases": {"polar orthorhombic (Pca2₁)": {"mean_static_permittivity": {"r²SCAN+rVV10": 27.7, "r²SCAN": 28.9, "PBEsol": 28.9, "LDA": 26.9}, "static_permittivity_normal_to_the_film": {"r²SCAN+rVV10": 31.4, "r²SCAN": 32.9, "PBEsol": 31.8, "LDA": 30.3}, "static_permittivity_11_22_33": {"r²SCAN+rVV10": [22.4, 29.2, 31.4], "r²SCAN": [23.0, 30.9, 32.9], "PBEsol": [23.8, 31.2, 31.8], "LDA": [22.2, 28.3, 30.3]}, "mean_optical_permittivity": {"r²SCAN+rVV10": 4.87, "r²SCAN": 4.84, "PBEsol": 5.3, "LDA": 5.3}, "e33_C_per_m2": {"r²SCAN+rVV10": -1.82, "r²SCAN": -1.76, "PBEsol": -1.75, "LDA": -1.86}, "e31_C_per_m2": {"r²SCAN+rVV10": -1.89, "r²SCAN": -2.49, "PBEsol": -1.85, "LDA": -1.03}, "e32_C_per_m2": {"r²SCAN+rVV10": -1.53, "r²SCAN": -1.71, "PBEsol": -1.47, "LDA": -1.21}, "e15_C_per_m2": {"r²SCAN+rVV10": -0.26, "r²SCAN": -0.36, "PBEsol": -0.28, "LDA": -0.13}, "e24_C_per_m2": {"r²SCAN+rVV10": 0.61, "r²SCAN": 0.57, "PBEsol": 0.62, "LDA": 0.69}, "d33f_pm_per_V": {"r²SCAN+rVV10": -5.51, "r²SCAN": -5.45, "PBEsol": -5.49, "LDA": -5.56}, "C11_C22_C33_GPa": {"r²SCAN+rVV10": [263, 328, 332], "r²SCAN": [225, 317, 329], "PBEsol": [256, 315, 320], "LDA": [303, 341, 336]}, "C23_C13_C12_GPa": {"r²SCAN+rVV10": [112, 88, 87], "r²SCAN": [106, 72, 68], "PBEsol": [109, 88, 86], "LDA": [122, 112, 110]}, "C44_C55_C66_GPa": {"r²SCAN+rVV10": [69, 55, 83], "r²SCAN": [67, 44, 77], "PBEsol": [66, 52, 79], "LDA": [69, 63, 88]}, "gap_eV": {"r²SCAN+rVV10": 3.87, "r²SCAN": 3.95, "PBEsol": 3.47, "LDA": 3.42, "HSE06": 4.97}, "lattice_constants_A": {"r²SCAN+rVV10": [5.399, 5.212, 5.101], "r²SCAN": [5.415, 5.224, 5.118], "PBEsol": [5.384, 5.201, 5.086], "LDA": [5.333, 5.166, 5.043]}, "what_explains_them_in_r²SCAN+rVV10": {"angles_deg": [89.5, 90.0, 90.0], "volume_per_cation_site_A3": 35.89, "density_g_per_cm3": 6.037, "by_element": {"Gd": {"coordination": 6.8, "bond_A": 2.347, "bader_charge_e": 2.22, "mean_born_charge_e": 4.03, "shift_against_O_pm_per_MV_per_cm": 1.5, "shift_against_O_pm_per_percent_of_strain": -1.89}, "Zr": {"bond_A": 2.148, "bader_charge_e": 2.68, "mean_born_charge_e": 5.29, "shift_against_O_pm_per_MV_per_cm": 1.21, "shift_against_O_pm_per_percent_of_strain": -1.26}, "O": {"coordination": 3.2, "bond_A": 2.162, "bader_charge_e": -1.35, "mean_born_charge_e": -2.65}}, "mean_stress_in_the_plane_GPa": 7.3, "anions'_mean_polar_shift_A": 0.232, "vacancies'_and_guest_anions'_sites": [{"what": "anion vacancy", "bonded_sites": ["Zr", "Zr", "Zr"], "nearest_dopant_A": 3.4, "nearest_vacancy_A": 7.1}, {"what": "anion vacancy", "bonded_sites": ["Zr", "Zr", "Zr"], "nearest_dopant_A": 4.5, "nearest_vacancy_A": 7.1}], "effective_polar_frequency_per_cm": 270, "ions'_part_of_the_permittivity_33": {"linear": 26.6, "between fields of ±1 MV/cm": 26.8}, "with_the_ions_clamped": {"e33_C_per_m2": 0.5, "C33_GPa": 386}, "ions'_part_of_e33_C_per_m2": {"linear": -2.33, "between strains of ±0.5%": -2.33}}}, "tetragonal (P4₂/nmc)": {"orientation": "It has its fourfold axis in the film's plane.", "mean_static_permittivity": {"r²SCAN+rVV10": 26.2, "r²SCAN": 20.9, "PBEsol": 20.8, "LDA": 26.6}, "static_permittivity_normal_to_the_film": {"r²SCAN+rVV10": 29.5, "r²SCAN": 22.5, "PBEsol": 22.4, "LDA": 29.1}, "static_permittivity's_principal_values": {"r²SCAN+rVV10": [20.2, 26.6, 31.7], "r²SCAN": [17.2, 22.5, 22.9], "PBEsol": [17.5, 22.2, 22.8], "LDA": [21.3, 27.5, 31.1]}, "mean_optical_permittivity": {"r²SCAN+rVV10": 4.8, "r²SCAN": 4.67, "PBEsol": 5.09, "LDA": 5.23}, "gap_eV": {"r²SCAN+rVV10": 4.29, "r²SCAN": 4.36, "PBEsol": 3.87, "LDA": 3.82, "HSE06": 5.4}, "lattice_constants_A": {"r²SCAN+rVV10": [5.399, 5.212, 5.121], "r²SCAN": [5.415, 5.224, 5.195], "PBEsol": [5.384, 5.201, 5.174], "LDA": [5.333, 5.166, 5.055]}, "share_of_Hf_and_Zr_with_eight_bonds_of_those_that_vacancies_allow": {"r²SCAN+rVV10": 0.14, "r²SCAN": 0.05, "PBEsol": 0.0, "LDA": 0.19}, "what_explains_them_in_r²SCAN+rVV10": {"angles_deg": [89.7, 95.4, 90.0], "volume_per_cation_site_A3": 35.86, "density_g_per_cm3": 6.041, "by_element": {"Gd": {"coordination": 7.2, "bond_A": 2.368, "bader_charge_e": 2.22, "mean_born_charge_e": 3.99, "shift_against_O_pm_per_MV_per_cm": 1.1}, "Zr": {"coordination": 6.1, "bond_A": 2.135, "bader_charge_e": 2.68, "mean_born_charge_e": 5.26, "shift_against_O_pm_per_MV_per_cm": 1.06}, "O": {"coordination": 3.2, "bond_A": 2.154, "bader_charge_e": -1.35, "mean_born_charge_e": -2.63}}, "mean_stress_in_the_plane_GPa": 4.9, "anions'_mean_tetragonal_shift_along_a_b_c_A": [0.31, 0.02, 0.02], "vacancies'_and_guest_anions'_sites": [{"what": "anion vacancy", "bonded_sites": ["Zr", "Zr", "Zr", "Zr"], "nearest_dopant_A": 4.2, "nearest_vacancy_A": 6.8}, {"what": "anion vacancy", "bonded_sites": ["Zr", "Zr", "Zr", "Zr"], "nearest_dopant_A": 4.1, "nearest_vacancy_A": 6.8}], "effective_polar_frequency_per_cm": 277, "ions'_part_of_the_permittivity_33": {"linear": 24.7, "between fields of ±1 MV/cm": 24.7}}}, "monoclinic (P2₁/c)": {"orientation": "It has its long axis (when stress-free) in the film's plane and its twofold axis in the film's plane.", "mean_static_permittivity": {"r²SCAN+rVV10": 19.7, "r²SCAN": 20.2, "PBEsol": 20.5, "LDA": 19.3}, "static_permittivity_normal_to_the_film": {"r²SCAN+rVV10": 21.9, "r²SCAN": 22.4, "PBEsol": 22.9, "LDA": 21.4}, "static_permittivity's_principal_values": {"r²SCAN+rVV10": [17.1, 20.1, 21.9], "r²SCAN": [17.6, 20.6, 22.4], "PBEsol": [17.9, 20.9, 22.9], "LDA": [16.8, 19.6, 21.5]}, "mean_optical_permittivity": {"r²SCAN+rVV10": 4.73, "r²SCAN": 4.7, "PBEsol": 5.13, "LDA": 5.12}, "gap_eV": {"r²SCAN+rVV10": 4.01, "r²SCAN": 4.04, "PBEsol": 3.55, "LDA": 3.51, "HSE06": 5.1}, "lattice_constants_A": {"r²SCAN+rVV10": [5.399, 5.212, 5.188], "r²SCAN": [5.415, 5.224, 5.205], "PBEsol": [5.384, 5.201, 5.185], "LDA": [5.333, 5.166, 5.145]}, "what_explains_them_in_r²SCAN+rVV10": {"angles_deg": [89.8, 99.0, 90.0], "volume_per_cation_site_A3": 36.05, "density_g_per_cm3": 6.009, "by_element": {"Gd": {"bond_A": 2.311, "bader_charge_e": 2.2, "mean_born_charge_e": 4.0, "shift_against_O_pm_per_MV_per_cm": 0.71}, "Zr": {"coordination": 6.5, "bond_A": 2.137, "bader_charge_e": 2.67, "mean_born_charge_e": 5.24, "shift_against_O_pm_per_MV_per_cm": 0.67}, "O": {"coordination": 3.3, "bond_A": 2.151, "bader_charge_e": -1.35, "mean_born_charge_e": -2.62}}, "mean_stress_in_the_plane_GPa": 0.7, "vacancies'_and_guest_anions'_sites": [{"what": "anion vacancy", "bonded_sites": ["Gd", "Zr", "Zr"], "nearest_dopant_A": 2.1, "nearest_vacancy_A": 5.5}, {"what": "anion vacancy", "bonded_sites": ["Zr", "Zr", "Zr"], "nearest_dopant_A": 3.6, "nearest_vacancy_A": 5.5}], "effective_polar_frequency_per_cm": 332, "ions'_part_of_the_permittivity_33": {"linear": 17.0, "between fields of ±1 MV/cm": 17.1}}}}, "changes": {"from": "ZrO2 with Gd on 12.5% of the cation sites and compensating vacancies on 3.12% of the O sites, as a (001) film at 0% biaxial strain", "the polar phase's static permittivity normal to the film": {"r²SCAN+rVV10": -1.3, "r²SCAN": 0.9, "PBEsol": -1.2, "LDA": -16.8, "methods_agree_on_the_sign": "no"}, "the polar phase's e33, in C/m²": {"r²SCAN+rVV10": -0.73, "r²SCAN": -0.86, "PBEsol": -0.73, "LDA": -1.09, "methods_agree_on_the_sign": "yes"}, "the polar phase's d33 with its plane clamped, in pm/V": {"r²SCAN+rVV10": -2.56, "r²SCAN": -3.0, "PBEsol": -2.63, "LDA": -3.5, "methods_agree_on_the_sign": "yes"}, "the tetragonal phase's static permittivity normal to the film, with its fourfold axis in the film's plane": {"methods_agree_on_the_sign": "yes", "note": "In at least one method the other case's tetragonal cell is far from its pure phase."}}, "r²SCAN+rVV10_structure_of_the_polar_phase": {"cell_A": [[10.798, 0.0, 0.0], [0.0, 10.424, 0.0], [0.006, 0.097, 10.202]], "fractional_positions": {"Gd": "0.9937 0.9966 0.9930; 0.7624 0.4916 0.7435; 0.4949 0.4900 0.4961; 0.5107 0.2532 0.2474", "Zr": "0.9810 0.9962 0.4989; 0.9951 0.7658 0.7437; 0.0120 0.7591 0.2467; 0.9870 0.4965 0.0022; 0.9891 0.4973 0.4945; 0.0156 0.2594 0.7490; 0.0167 0.2626 0.2495; 0.7609 0.9982 0.7490; 0.7652 0.9936 0.2475; 0.7356 0.7620 0.0021; 0.7298 0.7599 0.4978; 0.7657 0.4936 0.2463; 0.7390 0.2618 0.9999; 0.7553 0.2588 0.4822; 0.4873 0.9954 0.0015; 0.4686 0.9624 0.4951; 0.5183 0.7578 0.7596; 0.5151 0.7506 0.2458; 0.4816 0.4968 0.0034; 0.5137 0.2593 0.7703; 0.2651 0.9890 0.7513; 0.2647 0.9958 0.2565; 0.2442 0.7685 0.0183; 0.2249 0.7516 0.5080; 0.2760 0.4685 0.7391; 0.2626 0.4943 0.2542; 0.2333 0.2624 0.0088; 0.2350 0.2513 0.4987", "O": "0.8560 0.8599 0.8690; 0.8762 0.8614 0.6200; 0.8561 0.8659 0.3746; 0.8845 0.8553 0.1272; 0.9470 0.5990 0.8287; 0.8256 0.5999 0.5578; 0.9332 0.5967 0.3190; 0.8216 0.5966 0.0694; 0.8742 0.3514 0.8763; 0.8991 0.3600 0.6155; 0.8731 0.3658 0.3689; 0.8886 0.3645 0.1251; 0.9276 0.0950 0.8049; 0.8103 0.0936 0.5735; 0.9270 0.1045 0.3320; 0.8184 0.1044 0.0840; 0.6107 0.8967 0.8779; 0.6227 0.9076 0.6248; 0.6021 0.8761 0.3765; 0.6380 0.8939 0.1271; 0.6743 0.6663 0.8347; 0.5802 0.6621 0.5934; 0.6793 0.6536 0.3258; 0.5685 0.6593 0.0739; 0.6057 0.3949 0.8749; 0.6322 0.3328 0.6186; 0.6368 0.3897 0.3688; 0.6418 0.3972 0.1161; 0.6795 0.1584 0.8216; 0.6753 0.1371 0.3457; 0.5732 0.1570 0.0576; 0.3625 0.8631 0.8827; 0.3746 0.8464 0.6315; 0.3535 0.8490 0.3809; 0.3892 0.8642 0.1314; 0.4122 0.5982 0.8300; 0.3116 0.5923 0.5836; 0.4270 0.5937 0.3125; 0.3179 0.6016 0.0764; 0.3685 0.3522 0.8787; 0.3841 0.3452 0.6341; 0.3533 0.3587 0.3776; 0.3780 0.3720 0.1210; 0.4306 0.0900 0.8241; 0.3300 0.0902 0.5823; 0.4225 0.0786 0.3406; 0.3246 0.1024 0.0873; 0.1234 0.8462 0.8696; 0.1282 0.8951 0.6258; 0.1035 0.8885 0.3771; 0.1452 0.8913 0.1316; 0.0707 0.6520 0.5931; 0.1753 0.6523 0.3363; 0.0754 0.6588 0.0743; 0.1241 0.3975 0.8721; 0.1423 0.3829 0.6221; 0.1130 0.3893 0.3751; 0.1359 0.4001 0.1259; 0.1753 0.1425 0.8378; 0.0706 0.1536 0.5754; 0.1784 0.1532 0.3302; 0.0764 0.1711 0.0834"}}, "notes_on_the_results": {"doubts": ["Of two searches for the stress-free polar phase, before any neutral vacancy was added, the less distorted cell was kept, which lay 16% of the way to another phase or variant. The other, at 45%, was 22 meV per formula unit lower in r²SCAN+rVV10.", "In every method the tetragonal cell has distorted with the cell's own period, and only 0 to 19% of the Hf and Zr that could have eight bonds keep them. That can halve its permittivity."]}, "run_times": ["one phase's search with PET-MAD, and its r²SCAN+rVV10 relaxations in our DFT code, 6 runs (94 atoms): 1,242 to 6,191 s each on 4 vCPUs (AMD EPYC).", "one phase's r²SCAN+rVV10 relaxations in our DFT code as a clamped film, with starts and steps from PET-MAD, 3 runs (94 atoms): 222 to 493 s each on 8 vCPUs (AMD EPYC, Intel Xeon).", "r²SCAN+rVV10 relaxations and responses to fields and strains, for 3 phases, in our DFT code (94 atoms): 5,045 s on 16 vCPUs (Intel Xeon).", "the phases relaxed again in r²SCAN, in our DFT code, with steps from PET-MAD (94 atoms): 310 s on 8 vCPUs (AMD EPYC).", "r²SCAN relaxations and responses to fields and strains, for 3 phases, in our DFT code (94 atoms): 1,677 s on 16 vCPUs (AMD EPYC).", "the phases relaxed again in PBEsol, in our DFT code, with steps from PET-MAD (94 atoms): 228 s on 8 vCPUs (AMD EPYC).", "PBEsol relaxations and responses to fields and strains, for 3 phases, in our DFT code (94 atoms): 1,034 s on 16 vCPUs (AMD EPYC).", "the phases relaxed again in LDA, in our DFT code, with steps from PET-MAD (94 atoms): 176 s on 8 vCPUs (AMD EPYC).", "LDA relaxations and responses to fields and strains, for 3 phases, in our DFT code (94 atoms): 819 s on 16 vCPUs (AMD EPYC).", "HSE06 single points in our DFT code, with a search for lower electronic states (94 atoms): 26 s on one H100."]}